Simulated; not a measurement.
{"formula": "Ba2UO2(PO4)2", "space_group": "P-1", "property": "lattice thermal conductivity", "of": {"temperature_K": 300}, "method": {"name": "the phonons' Boltzmann equation with three-phonon, four-phonon and isotope scattering, and wave-like tunnelling between branches, on forces from r²SCAN", "program": "The DFT code, phono3py 4.13 and FourPhonon 1.3, with our own scripts for the force constants", "known_error": "In our test of r²SCAN near 300 K on 7 crystals with such strongly damped phonons, it was typically a factor of 1.4 from the measured value, and mostly too low."}, "notes": ["The conductivity is a mean over directions, for the perfect lattice as it is at 0 K, whether or not that survives to this temperature.", "The force constants were fitted to the forces in 142 randomly displaced supercells, with Born charges found by perturbation theory with r²SCAN.", "The strongest bonds set the cubic forces' share, which says little of a loosely held atom.", "The carriers' medians are weighted by the heat that each mode carries, and that of the free path needn't be the product of the other two. These medians follow whichever modes still carry the heat, so more scattering can raise them.", "The carriers' speed along a direction is only its part that way, and the figures that name no direction are of the mean.", "Branches are counted from the lowest at each wavevector.", "The phonons' mesh has 175 wavevectors, and a listed mode's share of the heat is that of all its equivalent wavevectors together. The modes nearest Γ also stand for the longer waves that the mesh misses, so their shares, and those of the lowest frequencies, depend on the mesh. The four-phonon rates are sampled at random, so the lifetime and share of a mode that is scattered mostly that way can be far off.", "Tunnelling between branches is in the conductivity, and is left out of the shares of the heat and of the medians.", "An element's sites are numbered in the order in which the structure lists them.", "Wavevectors q are in the reciprocal axes of the conventional cell.", "The vibrations are calculated without spin–orbit coupling, which can shift them with such heavy atoms.", "The remaining notes are on the crystal's structure and ground state.", "Where empty 5f levels set the gap, that in r²SCAN can be far narrower than a hybrid functional's, and we haven't tested it against measurement.", "With spin–orbit coupling a gap in r²SCAN is usually too narrow, so it needn't be nearer the real one than the gap without."], "caution": "Some of these results are doubtful; see the notes after them.", "structure": {"cell": {"a": 6.755, "b": 8.674, "c": 9.163, "alpha": 105.51, "beta": 94.42, "gamma": 110.27}, "sites": [["Ba", "2i", 0.15, 0.0455, 0.2609], ["Ba", "2i", 0.1844, 0.5803, 0.8066], ["U", "2i", 0.4974, 0.7462, 0.2876], ["P", "2i", 0.2089, 0.821, 0.5298], ["P", "2i", 0.2258, 0.3086, 0.0364], ["O", "2i", 0.0019, 0.8086, 0.9617], ["O", "2i", 0.0572, 0.7212, 0.6154], ["O", "2i", 0.1426, 0.7391, 0.3517], ["O", "2i", 0.2071, 0.008, 0.5735], ["O", "2i", 0.2471, 0.5017, 0.1016], ["O", "2i", 0.2546, 0.2855, 0.8656], ["O", "2i", 0.3934, 0.2733, 0.1268], ["O", "2i", 0.4421, 0.834, 0.5619], ["O", "2i", 0.4133, 0.388, 0.6269], ["O", "2i", 0.4298, 0.8676, 0.1735]], "relaxed_in": "r²SCAN", "starting_structure": "a measured one from the Crystallography Open Database"}, "values": {"conductivity_W_per_m_K": 1.1, "conductivity_by_axis_W_per_m_K": {"a": 1.2, "b": 1.1, "c": 1.1}, "principal_conductivities_W_per_m_K": [0.74, 1.1, 1.6], "isotopically_pure_conductivity_W_per_m_K": 1.1, "conductivity_in_100_nm_grains_W_per_m_K": 0.93, "conductivity_by_axis_within_one_100_nm_grain_W_per_m_K": {"a": 0.99, "b": 0.88, "c": 0.89}, "frequency_below_which_heat_is_carried_in_100_nm_grains_cm-1": {"50%": 35, "90%": 171}, "percent_of_heat_by_the_lowest_three_branches_in_100_nm_grains": 70, "lattice_thermal_diffusivity_mm2_per_s": 0.61, "isochoric_heat_capacity_MJ_per_m3_K": 1.85, "heat_carriers": {"median_free_path_nm": 23, "median_speed_km_per_s": 2.1, "median_lifetime_ps": 7.5, "percent_of_heat_capacity_that_carries_half_the_heat": 0.43}, "heat_carriers_along_the_best_direction": {"median_speed_km_per_s": 1.7, "median_lifetime_ps": 7.4, "percent_of_heat_capacity_that_carries_half_the_heat": 0.29}, "heat_carriers_along_the_worst_direction": {"median_speed_km_per_s": 1.2, "median_lifetime_ps": 6.9, "percent_of_heat_capacity_that_carries_half_the_heat": 0.29}, "frequency_below_which_heat_is_carried_cm-1": {"50%": 33, "90%": 110}, "percent_of_heat_by_frequency_cm-1": {"0 to 50": 77, "50 to 100": 12, "100 to 150": 2, "150 to 200": 2, "200 to 250": 2, "250 to 300": 1, "over 300": 4}, "percent_of_heat_by_branch": {"1": 24, "2": 26, "3": 26, "4": 4, "5": 2, "6": 1, "7 to 90": 17}, "modes_that_carry_the_most_heat": [{"branch": 3, "at": "q = (0, 0, 1/5)", "equivalent_wavevectors": 2, "frequency_cm-1": 32, "speed_km_per_s": 4.2, "lifetime_ps": 18, "percent_of_heat": 6.4}, {"branch": 3, "at": "q = (0, 1/5, 0)", "equivalent_wavevectors": 2, "frequency_cm-1": 34, "speed_km_per_s": 4.0, "lifetime_ps": 14, "percent_of_heat": 4.8}, {"branch": 3, "at": "q = (1/7, 0, 0)", "equivalent_wavevectors": 2, "frequency_cm-1": 32, "speed_km_per_s": 3.9, "lifetime_ps": 12, "percent_of_heat": 3.7}, {"branch": 3, "at": "q = (1/7, −1/5, 0)", "equivalent_wavevectors": 2, "frequency_cm-1": 40, "speed_km_per_s": 4.4, "lifetime_ps": 7.4, "percent_of_heat": 3.1}, {"branch": 2, "at": "q = (1/7, −1/5, 0)", "equivalent_wavevectors": 2, "frequency_cm-1": 23, "speed_km_per_s": 2.5, "lifetime_ps": 21, "percent_of_heat": 2.9}, {"branch": 2, "at": "q = (0, 0, 1/5)", "equivalent_wavevectors": 2, "frequency_cm-1": 20, "speed_km_per_s": 2.6, "lifetime_ps": 20, "percent_of_heat": 2.7}, {"branch": 1, "at": "q = (1/7, 0, 0)", "equivalent_wavevectors": 2, "frequency_cm-1": 11, "speed_km_per_s": 2.0, "lifetime_ps": 29, "percent_of_heat": 2.3}, {"branch": 1, "at": "q = (1/7, −1/5, 0)", "equivalent_wavevectors": 2, "frequency_cm-1": 19, "speed_km_per_s": 2.1, "lifetime_ps": 20, "percent_of_heat": 2.0}], "heat_capacity_weighted_anharmonic_linewidth_percent_of_frequency": 4.1, "cubic_forces_at_classical_thermal_displacements_percent_of_harmonic": 14, "four_phonon_percent_of_heat_carrying_phonons_scattering": 17, "tunnelling_percent_of_conductivity": 23}, "ground_state": {"method": "r²SCAN", "program": "dft", "energy_above_hull_meV_per_atom": 0, "magnetic_order": "none"}, "notes_on_the_results": {"notes": ["The direction of the lowest principal value lies 41° from b.", "The conductivity would be 18% higher without four-phonon scattering, and unchanged in the relaxation-time approximation.", "Our own correction for the longest sound waves, which phono3py's mesh samples poorly, gives 17% of the conductivity.", "The grains' walls are taken to scatter every phonon. The conductivity in grains includes 0.26 W/(m K) of tunnelling, which was calculated again with the walls' scattering added to the modes' widths. The values by axis within one grain include tunnelling.", "Tunnelling isn't calculated again for the mean values without four-phonon scattering and with one isotope of each element, but is held at 0.26 W/(m K).", "By the fitted force constants, the lowest optical mode at Γ is 46 cm⁻¹, with 42% of its kinetic energy on U, 39% on Ba (36% on Ba2) and 18% on O; and the lowest mode of the waves that double the cell, at q = (0, 1/2, 1/2), is 26 cm⁻¹, with 37% of its kinetic energy on U, 28% on Ba (18% on Ba2 and 11% on Ba1) and 25% on O. Under 40 cm⁻¹ the fit can be off by tens of cm⁻¹, and can hide a weak instability. A mode can be low because its atoms are heavy, so these shares needn't show which atom is held most loosely.", "At 300 K its phonons are strongly damped. Heat then also shifts their frequencies, which is left out, and can change the value by a third or more.", "A separate calculation of its harmonic spectrum, by frozen waves, found no imaginary mode at its own wavevectors."]}, "run_times": {"this_property": ["Drawing of randomly displaced supercells: 5 s on 4 vCPUs (AMD EPYC).", "r²SCAN single point, 146 runs: from 9 s (90 atoms, 4 k-points) to 90 s (150 atoms, 2 k-points) on 16 vCPUs, summing to 78 min.", "r²SCAN DFPT permittivity and Born charges with their ground state (30 atoms, 36 k-points, 4×4×4 k-mesh for the field's response in a reduced basis): 6.9 min on 16 vCPUs (Intel Xeon).", "phono3py and FourPhonon, phonon Boltzmann transport with three-phonon scattering and randomly sampled four-phonon processes, after a fit of force constants to given forces (30 atoms, 175 three-phonon q-points): 25 min on 32 vCPUs (AMD EPYC).", "Together these used 36 vCPU-hours."]}}